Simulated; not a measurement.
{"title": "The binding of Cl–O pairs in Mo", "host": {"structure": "body-centred cubic", "space_group": "Im-3m (229)", "sites_in_the_supercell": 108, "its_shortest_side_Å": 13.4}, "method": "Plane-wave PAW DFT in VASP 6.6.1, at 0 K and with no zero-point energy, in one periodic supercell of the ideal crystal. The learned potential PET-MAD proposed starts, and r²SCAN relaxed them. PBEsol and RPBE are single points on those structures, scaled to each one's own volume, and might themselves prefer others. All three share r²SCAN's corrections for a denser k-mesh and for elastic images. Relaxations were at a fixed lattice, at 420 eV on a 2×2×2 Γ-centred mesh. The pairs' began shaken, and any symmetry that they nearly ended with was then made exact. The guests' values are from final single points at 500 eV, on a 3×3×3 Γ-centred mesh, with Gaussian smearing of 0.2 eV extrapolated to none. The denser mesh is 5×5×5 Γ-centred, with r²SCAN's density held, so VASP warns of its stress and forces, which aren't used. The potential relaxed 57 placings of the pair, and r²SCAN 3 of those: the nearest few, and the potential's lowest. So a lower form, or a bound one further apart, can have been missed. Sites are compared without the correction for images, with a replaced atom going to the bulk. No run with a guest had spin.", "definitions": "A binding energy is the total energy of the two lone guests' cells, less that of the pair's cell and the perfect one, so it's positive where they attract. It's corrected for each cell's elastic energy with its periodic images, by point dipoles in an anisotropic continuum, from r²SCAN's stresses and stiffness in all three methods. Each guest is on the site that r²SCAN found lowest for it alone, of those listed as tried, and may shift in a pair. Only the lowest place of each sort is given, and another, such as a second kind of void, can lie within 0.03 eV. The host lacks only the atoms that the guests replace. No further vacancy, antisite or third guest takes part, and nothing precipitates, though any of those may lie far lower. Spins are collinear, with no spin–orbit coupling. A relaxation volume is that by which the free crystal would swell, and a moment is that in the atom's own sphere. A guest's neighbours are the host's atoms up to 0.35 Å beyond its nearest. A lone guest's offset of under 0.1 Å from its site may only be left from a shaken start.", "lab_check": "Pairs of a substitutional and an interstitial guest missed our mark against measurements. For O with Ti, V and Ta in Nb, r²SCAN binds too weakly by 0.19, 0.14 and 0.24 eV (27, 25 and 80%), so its mean error is 37% of their mean binding, where the mark was 30%. The signs and the order are right. Those measurements (Lauf and Altstetter, Acta Metall. 27, 1979) rest on a model of trapping in alloys of a few per cent. No other host, and no interstitial but O, was checked.", "known_errors": "The cell's size is probably the largest error. Going from 108 to 256 atoms moved r²SCAN's binding energy of the closest pair by 0.004 eV (2%) for Al–Al in Cu and 0.005 (10%) for Cu–Cu in Al, but by 0.08 (48%) for Ti–O in Al, whose greatest fell by 0.06 (60%). So one of under about 0.1 eV may be the cell's, even where the methods agree. Relaxing at the coarser settings can leave 0.02 eV, which is 20% of a weak binding of 0.1 eV. In five cases, denser meshes moved r²SCAN's by up to 0.024 eV (at most 14% of a case's largest), and the other two methods', with the shared correction, by up to 0.04 (at most 42%). In two, a higher cutoff with harder datasets moved them by up to 0.008 eV (5%). Those tests moved a lone guest's relaxation volume by up to 1.3 Å³ (20%). A harder search with the same potential, from another seed, found no lower pair in 6 of 6 cases. All these tests were in Al or Cu, but for one of the self-consistent mesh in Mo. Halving the smearing moves a binding energy by 0.005 eV on average (5% of a weak one), and by up to 0.025. No second code has repeated these values.", "host's_volume_per_atom_Å³": {"r²SCAN": 15.7, "PBEsol": 15.36, "RPBE": 16.04}, "lone_guests_in_r²SCAN": {"Cl": {"site": "in place of Mo", "other_sites_tried_eV_above_it": {"between the sites": 3.0}, "neighbours_Å": "4 Mo at 2.52, 1 Mo at 2.83", "off_its_site_Å": 0.4, "Bader_charge": -0.79, "relaxation_volume_Å³": 1.0, "principal_elastic_dipoles_eV": [1.4, 1.8, 1.8]}, "O": {"site": "between the sites", "other_sites_tried_eV_above_it": {"off-centre in a vacancy of Mo": 0.35}, "neighbours_Å": "2 Mo at 1.94, 2 Mo at 2.22, 2 Mo at 2.28", "Bader_charge": -1.28, "relaxation_volume_Å³": 8.8, "principal_elastic_dipoles_eV": [8.1, 8.1, 28.9]}}, "pairs": [{"distance_Å": 2.36, "binding_energy_eV": {"r²SCAN": 2.047, "PBEsol": 1.924, "RPBE": 1.817}, "of_which_the_corrections_eV": {"for_images": -0.014, "to_the_densest_mesh": -0.033}, "r²SCAN": {"shared_neighbours": 0, "change_in_relaxation_volume_Å³": -2.0, "host's_largest_move_Å": 0.22, "Cl": {"neighbours_Å": "1 Mo at 2.35, 4 Mo at 2.39", "off_its_site_Å": 0.97, "Bader_charge": -0.78}, "O": {"neighbours_Å": "1 Mo at 1.99, 4 Mo at 2.22", "Bader_charge": -1.2}}}, {"distance_Å": 2.71, "binding_energy_eV": {"r²SCAN": 1.435, "PBEsol": 1.317, "RPBE": 1.314}, "of_which_the_corrections_eV": {"for_images": 0.004, "to_the_densest_mesh": -0.01}, "r²SCAN": {"shared_neighbours": 0, "change_in_relaxation_volume_Å³": -0.1, "host's_largest_move_Å": 0.36, "Cl": {"neighbours_Å": "2 Mo at 2.46, 2 Mo at 2.60", "off_its_site_Å": 0.4, "Bader_charge": -0.78}, "O": {"neighbours_Å": "2 Mo at 1.94, 1 Mo at 2.12, 1 Mo at 2.23, 1 Mo at 2.25", "Bader_charge": -1.24}}}, {"distance_Å": 4.08, "binding_energy_eV": {"r²SCAN": 0.28, "PBEsol": 0.352, "RPBE": 0.254}, "of_which_the_corrections_eV": {"for_images": -0.007, "to_the_densest_mesh": -0.022}, "r²SCAN": {"shared_neighbours": 1, "change_in_relaxation_volume_Å³": -1.3, "host's_largest_move_Å": 0.47, "Cl": {"neighbours_Å": "1 Mo at 2.36, 1 Mo at 2.44, 2 Mo at 2.53", "off_its_site_Å": 0.43, "Bader_charge": -0.82}, "O": {"neighbours_Å": "1 Mo at 1.95, 1 Mo at 1.97, 1 Mo at 2.09, 2 Mo at 2.25", "Bader_charge": -1.26}}}], "greatest_binding_energy_of_these_eV": {"r²SCAN": 2.047, "PBEsol": 1.924, "RPBE": 1.817}, "the_methods'_agreement": {"the_closest_form": "attracts in r²SCAN, PBEsol and RPBE", "each_method's_lowest_form": "attracts in r²SCAN, PBEsol and RPBE", "methods_that_prefer_another_form_than_r²SCAN's_by_over_0.02_eV": "none"}, "pairing_constant": {"about": "The number of pairs over the product of the lone guests' numbers, all three counted per host atom, in a dilute solution at equilibrium. It's summed over the listed forms that bind, each by its number of orientations, and has no vibrational or magnetic entropy, so it's good only to an order of magnitude at best. It's less sure where a lone guest rattles on its site, as F does in Cu, whose 24 orientations could as well count as one. The guests may not move fast enough to reach it.", "log10_at_100_°C": {"r²SCAN": 27.2, "PBEsol": 25.5, "RPBE": 24.1}, "log10_at_400_°C": {"r²SCAN": 14.8, "PBEsol": 13.9, "RPBE": 13.1}}, "atoms_near_r²SCAN's_lowest_pair_Å": "Cl 0.00 0.00 0.00; O 0.00 2.36 0.00; Mo 0.00 4.35 0.00; Mo 1.57 2.51 1.57; Mo -1.57 2.51 1.57; Mo -1.57 2.51 -1.57; Mo 1.57 2.51 -1.57; Mo 0.00 -2.35 0.00; Mo -1.63 -0.61 1.63; Mo 1.63 -0.61 -1.63; Mo 1.63 -0.61 1.63; Mo -1.63 -0.61 -1.63; Mo 3.22 0.97 0.00; Mo -3.22 0.97 0.00; Mo 0.00 0.97 3.22; Mo 0.00 0.97 -3.22", "doubts": ["Some of these results are doubtful; see the notes after them."], "notes_on_the_results": {"doubts": ["r²SCAN's binding energy is still +0.28 eV in the farthest form, so further shells, and the guests' periodic images, may matter too."]}, "run_times": ["a reference's energy against its size, by r²SCAN in VASP (1 atoms): 62 s on 32 vCPUs (AMD EPYC).", "a reference's energy against its size, by PBEsol in VASP (1 atoms): 46 s on 32 vCPUs (AMD EPYC).", "a reference's energy against its size, by RPBE in VASP (1 atoms): 48 s on 32 vCPUs (AMD EPYC).", "a relaxation by r²SCAN at the quick settings, in VASP, 13 runs (108 to 109 atoms): 2,053 to 18,753 s each on 32 vCPUs (AMD EPYC, Intel Xeon).", "the strained host, for its stiffness, by r²SCAN in VASP, 6 runs (1 atoms): 311 to 1,766 s each on 32 vCPUs (AMD EPYC).", "tests of the perfect cell for a distortion and a moment, by r²SCAN in VASP (108 atoms): 12,443 s on 32 vCPUs (AMD EPYC).", "a single point by r²SCAN at the final settings, and on a denser mesh with its density held, in VASP, 10 runs (108 to 109 atoms): 3,344 to 12,602 s each on 32 vCPUs (AMD EPYC, Intel Xeon).", "a search with the learned potential PET-MAD, 9 runs: 28 to 312 s each on 8 vCPUs (AMD EPYC, Intel Xeon).", "a single point by PBEsol at the final settings, in VASP, 6 runs (108 to 109 atoms): 833 to 2,908 s each on 32 vCPUs (AMD EPYC, Intel Xeon).", "a single point by RPBE at the final settings, in VASP, 6 runs (108 to 109 atoms): 1,012 to 2,585 s each on 32 vCPUs (AMD EPYC, Intel Xeon)."]}